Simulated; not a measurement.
{"formula": "CrPd5Cu2", "space_group": "Pbam", "property": "electric field gradients and quadrupole couplings", "method": {"name": "r²SCAN", "program": "our DFT code", "known_error": "In our tests on 74 crystals, none a known magnet or with a U, 83 quadrupole couplings lay typically 10% from the measured ones, but small ones can be far off, and in four salts with nearly degenerate d orbitals Fe's Mössbauer splittings were mostly 1.6 to 3 times too large."}, "notes": ["The gradients are for atoms at rest. Vzz is the tensor's principal value of largest size. A coupling is the size of eQVzz/h, for the isotope's tabulated quadrupole moment Q (Stone, IAEA, INDC(NDS)-0833, 2021). A site's number counts its element's sites in the structure's order.", "The gradients are those of the magnetic state, whose order, uneven filling of the orbitals or slight distortion can give a site a gradient or an asymmetry that the structure's symmetry forbids. Where it makes a site's atoms differ, the largest is given. An NQR line leaves out the hyperfine field of that order, which would split it.", "The remaining notes are on the crystal's structure and ground state.", "r²SCAN puts the magnetic metals Cr, Fe and Co too low in energy beside many of their compounds, so one that has been made can seem unstable, most of all where that element is among its competing phases.", "r²SCAN can give a metal moments that are too large, or that the real one lacks, and can choose the wrong order."], "caution": "Some of these results are doubtful; see the notes after them.", "values": {"sites": {"Cr": {"Vzz_1e21_V_per_m2": 1.09, "asymmetry": 0.41, "isotope": "53Cr", "quadrupole_coupling_size_MHz": 3.94, "highest_NQR_line_MHz": 2.02}, "Pd1": {"Vzz_1e21_V_per_m2": 5.78, "asymmetry": 0.57, "isotope": "105Pd", "quadrupole_coupling_size_MHz": 92.3, "highest_NQR_line_MHz": 26.2}, "Pd2": {"Vzz_1e21_V_per_m2": 4.22, "asymmetry": 0.02, "isotope": "105Pd", "quadrupole_coupling_size_MHz": 67.4, "highest_NQR_line_MHz": 20.2}, "Pd3": {"Vzz_1e21_V_per_m2": -4.19, "asymmetry": 0.57, "isotope": "105Pd", "quadrupole_coupling_size_MHz": 66.9, "highest_NQR_line_MHz": 19.0}, "Cu": {"Vzz_1e21_V_per_m2": -0.92, "asymmetry": 0.61, "Vzz_axis": "at 48° to its shortest bond (to Pd)", "isotope": "63Cu", "quadrupole_coupling_size_MHz": 4.87, "highest_NQR_line_MHz": 2.58}}}, "structure": {"cell": {"a": 5.367, "b": 10.64, "c": 3.924}, "sites": [["Cr", "2a", 0, 0, 0], ["Pd", "2c", 0, 0.5, 0], ["Pd", "4g", 0.0396, 0.2434, 0], ["Pd", "4h", 0.2199, 0.8822, 0.5], ["Cu", "4h", 0.2187, 0.6293, 0.5]], "relaxed_in": "r²SCAN", "starting_structure": "a calculated one from the Alexandria database"}, "ground_state": {"method": "r²SCAN", "program": "our DFT code", "energy_above_hull_meV_per_atom": 25, "magnetic_order": "ferromagnetic"}, "notes_on_the_results": {"notes": ["By Löwdin's projections, Cu's d orbitals hold 9.77 electrons, and dxy + dx²−y² − (dxz + dyz)/2 − dz² is 0.00, with z along the axis of Vzz. These counts move charge from anions to cations, so they compare only between sites with like neighbours, and to about 0.03 electron. A positive imbalance makes Vzz more positive, but uneven p orbitals, which aren't counted, often outweigh it.", "The gradient at Pd1, Pd2 and Pd3 is what is left of large parts that cancel. In our repeats of gradients over 0.3 × 10²¹ V/m² that passed our other checks, our DFT code's and VASP's sizes differed by over a quarter at 3 of 36 sites of Pd and 12 of 55 of Pt.", "At Cr, Pd1, Pd2 and Pd3, a coarser mesh of k-points may change the gradient by up to a quarter, or by 0.04 × 10²¹ V/m² where it is small."]}, "run_times": {"this_property": ["Our DFT code, r²SCAN single point with electric field gradients, 2 runs (16 atoms, spin-polarised): 72 s (420 k-points) and 81 s (840 k-points) on 16 vCPUs (AMD EPYC).", "Our DFT code, r²SCAN single point (16 atoms, 448 k-points, spin-polarised): 2.4 min on 16 vCPUs (Intel Xeon).", "Together these used 79 vCPU-minutes."]}}